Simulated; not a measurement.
{"material": "amorphous SiO₂/largely crystalline HfO₂ with an oxide layer of 50% Sr and 50% Zr", "family": "dipole layers between amorphous silica and largely crystalline hafnia", "design": {"dopant": "Zr", "codopant": "Sr", "share": 50}, "added_cations_1e14_per_cm2": {"Sr": 3.63, "Zr": 3.63}, "method": "Learned potentials made this structure. NEP89 quenched the two films, and PET-MAD relaxed them, and then, with every mass set to 25 u, melted the middle of the stack at 5000 K, held it at 3200 K for 4.5 ps, cooled it to 1400 K in 9 ps and then to 100 K, and relaxed it. r²SCAN at 500 eV (PAW, Γ point, dipole correction) then relaxed it for up to 12 steps, towards 0.12 eV/Å. Atoms tagged 0 stayed where the potentials put them, and those tagged 2 moved as one body. The undoped stacks' and crystalline oxides' values were calculated beforehand in the DFT code, with the same PAW files. A threshold shift is the vacuum step of a blank, which is the same stack with a layer of HfO₂, less this stack's.", "check_against_measurements": "This method missed its check: for six elements, differences between mean shifts were 0.32 V off, where 0.25 was allowed and predicting no change gives 0.44. That supports a large change's direction, and not its size. The other quantities are unchecked. Measured with Sr alone, in other stacks: the most negative of five caps of unknown dose (Kirsch et al., Applied Physics Letters, 2008), whose shifts were 0.25 to 0.6 V in size (Sivasubramani et al., VLSI Symposium 2007). No measured shift was compared for Zr.", "limits": "There is no silicon channel, gate metal or fixed charge, and the layer was put at the interface by hand. The potentials have no explicit long-range electrostatics. PET-MAD's energies favour large dipoles more than r²SCAN's do, so it probably exaggerates differences between layers. The slab's free faces can set its gap. The melt's height is fixed by an assumed volume for each oxide, which the added thickness mostly repeats.", "note": "This is one small glass. Its step scatters from glass to glass by 0.6 to 1.2 V, depending on the layer, so only the mean of many is a prediction. A state's shares are as the DFT code divides it among the atoms, and another division would give other shares.", "zero_of_the_shifts": "The blank only adds HfO₂ to HfO₂, which should shift nothing, yet its vacuum step lies 0.26 ± 0.05 V from that of the stack with no layer, for an unknown cause. So the zero of these shifts is unsure by about that much, and those from the blank were mostly more negative than the measured ones.", "threshold_shift_of_all_cells_V": {"mean": -0.602, "standard_error": 0.078, "cells": 128, "mean_from_the_stack_with_no_layer": -0.338}, "r2SCAN": {"vacuum_step_hafnia_less_silica_eV": -2.414, "slab_gap_eV": 3.079, "highest_filled_state_shares": {"O": 0.94, "Si": 0.03, "Hf": 0.0, "Zr": 0.0, "Sr": 0.03}, "lowest_empty_state_shares": {"O": 0.39, "Si": 0.0, "Hf": 0.61, "Zr": 0.0, "Sr": 0.0}, "threshold_shift_V": 0.797, "largest_force_left_eV_per_angstrom": 0.087, "dopants": {"Sr": {"effective_coordination_number": 4.21, "oxygen_bond_angstrom": 2.507, "share_of_its_oxygens_on_Si": 0.56, "share_of_its_oxygens_on_Hf": 0.44}, "Zr": {"effective_coordination_number": 4.97, "oxygen_bond_angstrom": 2.05, "share_of_its_oxygens_on_Si": 0.41, "share_of_its_oxygens_on_Hf": 0.47}}, "Si_O_Si_bridges": 43, "oxygens_on_one_Si": 10, "O_O_bonds": 0}, "structure_from_the_learned_potentials": {"cell_angstrom": [10.5, 10.5, 29.0], "elements": "O O O O Si O Si O O O O O Si O O Si Si Si O Si Si O O O Si O Si O O Si O O O Si O O O O O Si Si O O Si O O O O O Si Si O O O O O O Si Si O Si O O O Si Si O O Si O O Si O O Hf Hf O O O O O O O O O Hf Hf O Hf O Hf Hf Hf Hf O O Hf O Hf O O O O O O O O Hf Hf O Hf Hf Hf O O O Hf O O O O O O Hf O Hf O O O O O O Hf Hf O O O Hf O O O O Hf Hf Zr Zr Zr O Sr O Sr Zr Sr O O O O Sr O O O O O O", "tags": "10110000110111101011100100001110110111110001000101110100000011100101001011211212112221121211122221221211121222221122222121121111121221211112221211111111111111111111", "positions_angstrom": [[3.976, 5.203, 10.279], [8.443, 6.073, 7.704], [7.591, 4.639, 9.96], [4.565, 10.038, 11.396], [9.724, 2.888, 8.185], [2.887, 0.908, 7.889], [4.263, 3.494, 6.857], [10.034, 6.24, 5.694], [0.875, 9.171, 9.969], [2.228, 9.408, 12.238], [4.219, 4.968, 6.19], [9.535, 6.315, 10.271], [3.71, 1.785, 9.101], [8.502, 7.176, 13.944], [0.591, 4.606, 11.832], [7.697, 0.242, 5.715], [3.637, 10.076, 12.72], [8.454, 5.959, 6.07], [6.85, 0.705, 11.748], [1.687, 4.432, 13.086], [3.987, 3.826, 11.141], [3.634, 6.554, 8.052], [2.22, 6.694, 5.888], [3.346, 1.036, 13.299], [1.938, 1.7, 6.803], [7.77, 4.581, 5.48], [6.352, 8.117, 5.974], [4.83, 7.526, 5.83], [5.575, 3.695, 11.46], [5.806, 0.151, 10.584], [7.882, 3.774, 12.609], [3.028, 2.708, 6.101], [8.923, 8.826, 8.883], [8.802, 5.384, 9.145], [8.655, 2.882, 6.998], [9.306, 1.956, 9.411], [8.913, 0.122, 13.294], [1.767, 5.653, 14.084], [3.254, 2.434, 10.568], [6.989, 4.551, 11.51], [7.491, 9.409, 8.358], [9.236, 10.458, 5.271], [0.541, 7.594, 7.788], [1.812, 8.409, 11.062], [6.641, 9.567, 5.242], [3.904, 3.24, 8.45], [10.012, 4.357, 8.82], [6.674, 9.636, 9.718], [6.643, 8.289, 7.557], [3.093, 6.319, 9.542], [7.097, 7.148, 13.135], [3.108, 7.752, 10.325], [7.672, 0.173, 7.349], [0.952, 7.214, 11.734], [0.144, 10.117, 7.556], [0.609, 8.67, 5.387], [5.844, 3.1, 6.686], [0.024, 8.908, 8.636], [0.727, 7.261, 6.188], [7.322, 1.73, 5.162], [0.499, 5.93, 10.854], [8.941, 1.814, 16.181], [1.571, 5.772, 9.647], [1.306, 0.767, 5.631], [0.179, 10.134, 5.926], [7.318, 10.284, 13.043], [0.671, 2.4, 7.604], [6.913, 8.736, 12.692], [3.73, 6.478, 6.454], [7.495, 7.1, 5.428], [5.136, 1.104, 9.447], [7.357, 3.101, 6.069], [7.363, 5.357, 19.803], [2.693, 3.297, 19.062], [7.333, 7.119, 23.409], [0.937, 3.762, 19.75], [10.101, 7.035, 18.15], [8.481, 1.869, 23.837], [5.006, 3.631, 17.99], [8.807, 3.62, 22.024], [7.584, 1.874, 19.94], [10.091, 8.886, 20.152], [3.231, 5.366, 23.835], [0.833, 3.616, 21.832], [0.794, 8.868, 23.79], [0.952, 10.487, 19.661], [8.923, 1.869, 18.315], [8.482, 8.867, 23.838], [6.287, 3.53, 19.662], [6.082, 3.621, 21.825], [3.74, 9.042, 18.41], [3.725, 1.941, 17.854], [0.768, 7.095, 19.741], [7.334, 3.619, 23.411], [3.237, 8.873, 23.834], [6.041, 8.87, 23.779], [4.673, 8.871, 22.304], [10.219, 3.75, 18.151], [9.925, 8.87, 22.315], [3.236, 1.87, 23.833], [7.394, 8.842, 19.86], [3.552, 3.619, 22.016], [2.645, 0.462, 18.782], [5.076, 0.127, 18.002], [2.057, 5.606, 19.631], [3.557, 7.12, 22.024], [2.142, 2.546, 16.654], [4.672, 1.871, 22.304], [7.336, 0.118, 23.411], [0.792, 1.871, 23.792], [9.924, 1.87, 22.316], [2.086, 3.618, 23.414], [6.333, 0.183, 19.678], [7.575, 7.13, 18.027], [8.806, 7.122, 22.019], [6.036, 5.37, 23.781], [2.086, 7.119, 23.415], [6.083, 7.118, 21.823], [0.835, 7.122, 21.83], [4.618, 7.106, 18.392], [3.556, 0.122, 22.017], [4.931, 5.285, 20.201], [2.027, 8.618, 19.402], [2.091, 0.119, 23.416], [6.715, 0.3, 14.471], [6.202, 7.114, 19.685], [7.666, 3.5, 18.046], [10.456, 1.863, 20.03], [4.995, 1.858, 20.078], [0.789, 5.374, 23.783], [10.239, 0.042, 18.099], [8.479, 5.372, 23.834], [4.67, 5.369, 22.306], [3.676, 5.181, 18.468], [6.04, 1.872, 23.778], [4.92, 8.975, 20.168], [10.065, 5.356, 20.196], [8.736, 5.322, 18.321], [6.185, 8.537, 16.254], [8.809, 0.119, 22.025], [0.835, 0.118, 21.835], [6.084, 0.118, 21.824], [8.813, 8.897, 18.39], [9.92, 5.372, 22.31], [9.409, 0.087, 15.314], [5.104, 10.032, 15.639], [2.245, 1.609, 14.9], [4.294, 9.199, 13.917], [0.822, 4.634, 16.055], [3.176, 4.122, 12.511], [3.638, 6.984, 14.97], [7.652, 7.23, 15.804], [9.492, 2.188, 11.634], [4.201, 1.404, 15.895], [6.816, 6.141, 11.904], [8.504, 5.367, 16.269], [2.853, 5.616, 16.796], [7.381, 3.458, 15.128], [0.821, 0.257, 15.075], [1.174, 3.1, 13.918], [8.927, 8.86, 16.264], [6.132, 6.62, 14.386], [3.457, 9.028, 16.48], [7.748, 0.163, 18.13]]}, "structure_after_r2SCAN": {"cell_angstrom": [10.5, 10.5, 29.0], "elements": "O O O O Si O Si O O O O O Si O O Si Si Si O Si Si O O O Si O Si O O Si O O O Si O O O O O Si Si O O Si O O O O O Si Si O O O O O O Si Si O Si O O O Si Si O O Si O O Si O O Hf Hf O O O O O O O O O Hf Hf O Hf O Hf Hf Hf Hf O O Hf O Hf O O O O O O O O Hf Hf O Hf Hf Hf O O O Hf O O O O O O Hf O Hf O O O O O O Hf Hf O O O Hf O O O O Hf Hf Zr Zr Zr O Sr O Sr Zr Sr O O O O Sr O O O O O O", "tags": "10110000110111101011100100001110110111110001000101110100000011100101001011211212112221121211122221221211121222221122222121121111121221211112221211111111111111111111", "positions_angstrom": [[3.899, 5.186, 10.296], [8.443, 6.073, 7.704], [7.541, 4.624, 9.901], [4.503, 10.064, 11.338], [9.724, 2.888, 8.185], [2.887, 0.908, 7.889], [4.263, 3.494, 6.857], [10.034, 6.24, 5.694], [0.87, 9.173, 9.962], [2.159, 9.402, 12.205], [4.219, 4.968, 6.19], [9.483, 6.317, 10.246], [3.7, 1.782, 9.082], [8.317, 7.135, 13.856], [0.538, 4.56, 11.692], [7.697, 0.242, 5.715], [3.559, 10.098, 12.65], [8.454, 5.959, 6.07], [6.781, 0.75, 11.716], [1.567, 4.371, 12.982], [3.926, 3.797, 11.132], [3.634, 6.554, 8.052], [2.22, 6.694, 5.888], [3.242, 1.057, 13.216], [1.938, 1.7, 6.803], [7.77, 4.581, 5.48], [6.352, 8.117, 5.974], [4.83, 7.526, 5.83], [5.517, 3.691, 11.445], [5.77, 0.161, 10.545], [7.826, 3.825, 12.549], [3.028, 2.708, 6.101], [8.921, 8.831, 8.892], [8.778, 5.367, 9.125], [8.655, 2.882, 6.998], [9.294, 1.961, 9.406], [8.746, 0.15, 13.376], [1.578, 5.589, 13.984], [3.217, 2.406, 10.546], [6.92, 4.569, 11.438], [7.491, 9.409, 8.358], [9.236, 10.458, 5.271], [0.541, 7.594, 7.788], [1.779, 8.38, 11.043], [6.641, 9.567, 5.242], [3.904, 3.24, 8.45], [10.012, 4.357, 8.82], [6.658, 9.636, 9.713], [6.643, 8.289, 7.557], [3.068, 6.318, 9.526], [6.933, 7.18, 13.012], [3.095, 7.736, 10.336], [7.672, 0.173, 7.349], [0.92, 7.179, 11.698], [0.144, 10.117, 7.556], [0.609, 8.67, 5.387], [5.844, 3.1, 6.686], [0.024, 8.908, 8.636], [0.727, 7.261, 6.188], [7.322, 1.73, 5.162], [0.456, 5.922, 10.779], [8.686, 1.816, 16.103], [1.534, 5.808, 9.578], [1.306, 0.767, 5.631], [0.179, 10.134, 5.926], [7.166, 10.333, 13.04], [0.671, 2.4, 7.604], [6.793, 8.788, 12.646], [3.73, 6.478, 6.454], [7.495, 7.1, 5.428], [5.136, 1.121, 9.406], [7.357, 3.101, 6.069], [6.96, 5.335, 19.683], [2.308, 3.29, 18.95], [6.911, 7.109, 23.261], [0.552, 3.761, 19.608], [9.723, 7.002, 18.004], [8.059, 1.859, 23.689], [4.626, 3.66, 17.862], [8.385, 3.611, 21.876], [7.175, 1.869, 19.828], [9.681, 8.881, 19.995], [2.808, 5.356, 23.686], [0.411, 3.606, 21.683], [0.372, 8.859, 23.641], [0.56, 10.467, 19.487], [8.551, 1.876, 18.208], [8.06, 8.857, 23.689], [5.889, 3.53, 19.526], [5.659, 3.611, 21.676], [3.351, 9.035, 18.261], [3.387, 1.948, 17.768], [0.371, 7.087, 19.589], [6.911, 3.609, 23.262], [2.814, 8.863, 23.685], [5.618, 8.861, 23.63], [4.25, 8.861, 22.156], [9.857, 3.744, 18.008], [9.502, 8.86, 22.167], [2.813, 1.86, 23.685], [6.982, 8.825, 19.722], [3.13, 3.609, 21.868], [2.256, 0.45, 18.63], [4.724, 0.095, 17.895], [1.653, 5.595, 19.506], [3.135, 7.11, 21.876], [1.885, 2.619, 16.505], [4.25, 1.861, 22.155], [6.914, 0.108, 23.262], [0.369, 1.861, 23.644], [9.502, 1.86, 22.168], [1.664, 3.608, 23.266], [5.951, 0.168, 19.55], [7.21, 7.088, 17.913], [8.383, 7.112, 21.87], [5.614, 5.36, 23.633], [1.664, 7.109, 23.266], [5.661, 7.108, 21.674], [0.413, 7.112, 21.682], [4.243, 7.098, 18.248], [3.134, 0.112, 21.869], [4.518, 5.289, 20.065], [1.609, 8.606, 19.203], [1.668, 0.109, 23.267], [6.433, 0.391, 14.387], [5.804, 7.093, 19.539], [7.288, 3.478, 17.931], [10.05, 1.841, 19.87], [4.577, 1.852, 19.919], [0.366, 5.364, 23.634], [9.884, 0.014, 17.899], [8.056, 5.362, 23.685], [4.247, 5.359, 22.158], [3.268, 5.184, 18.328], [5.618, 1.862, 23.629], [4.502, 8.957, 20.033], [9.654, 5.347, 20.053], [8.352, 5.297, 18.205], [5.958, 8.545, 16.168], [8.386, 0.109, 21.876], [0.412, 0.108, 21.686], [5.661, 0.109, 21.676], [8.408, 8.867, 18.253], [9.498, 5.363, 22.161], [9.308, 0.068, 15.364], [4.888, 10.044, 15.577], [2.081, 1.616, 14.786], [4.178, 9.197, 13.841], [0.456, 4.647, 15.88], [3.096, 4.065, 12.506], [3.363, 7.012, 14.838], [7.384, 7.192, 15.669], [9.442, 2.183, 11.631], [3.948, 1.413, 15.838], [6.7, 6.17, 11.775], [8.161, 5.317, 16.15], [2.426, 5.703, 16.702], [7.118, 3.344, 14.928], [0.701, 0.24, 15.044], [0.972, 3.038, 13.748], [8.651, 8.819, 16.159], [5.908, 6.672, 14.223], [3.185, 9.032, 16.329], [7.39, 0.159, 18.016]]}, "run_times": ["melt and quench of 2 cells with the learned potential PET-MAD, 64 runs (164 atoms): 3,184 to 4,962 s each on 4 vCPUs (AMD EPYC, Intel Xeon).", "r²SCAN relaxation, 128 runs (164 atoms): 120 to 1,260 s each on 16 vCPUs (AMD EPYC, Intel Xeon).", "HSE06 single point, 4 runs (164 atoms): 461 to 1,024 s each on 16 vCPUs (AMD EPYC, Intel Xeon)."]}